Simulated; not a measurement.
{"formula": "TlAgTe", "space_group": "Pnma", "property": "dielectric response", "method": {"name": "r²SCAN perturbation theory for the field, and r²SCAN+rVV10 finite displacements for the vibrations, at 0 K", "program": "dft"}, "notes": ["In our tests on crystals that have gaps under 1.5 eV and no Pb or Bi, the electronic permittivity was up to 40% off.", "The indices and the reflectance, at normal incidence, hold well below the gap and above the vibrations, and the polarisability is by Clausius and Mossotti's relation. A single permittivity is a mean over directions, and the single index and the reflectance follow from the mean electronic permittivity. The principal indices are listed lowest first, and the birefringence is their spread.", "Tensors have x along a and y in the plane of a and b, and a Born tensor is that of the atom at its site's listed position, with a row for each direction of the field.", "The listed frequencies are harmonic, at Γ and transverse, with each degenerate set given once. Stability away from Γ wasn't calculated.", "The values leave out spin–orbit coupling.", "The remaining notes are on the crystal's structure and ground state.", "r²SCAN+rVV10 puts Cu's and Ag's filled d levels too high, so such a compound's gap is typically 0.6 to 1.1 eV too narrow, and can close.", "With spin–orbit coupling a gap in r²SCAN+rVV10 is usually too narrow, so it needn't be nearer the real one than the gap without."], "caution": "Some of these results are doubtful; see the notes after them.", "structure": {"cell": {"a": 8.696, "b": 4.885, "c": 7.823}, "sites": [["Tl", "4c", 0.0144, 0.25, 0.1761], ["Ag", "4c", 0.335, 0.25, 0.916], ["Te", "4c", 0.1842, 0.25, 0.6013]], "relaxed_in": "r²SCAN+rVV10", "starting_structure": "a measured one from the Crystallography Open Database"}, "values": {"static_permittivity": 38.0, "electronic_permittivity": 15.3, "ionic_permittivity": 22.7, "refractive_index": 3.91, "principal_refractive_indices": [3.728, 3.939, 4.056], "birefringence": 0.328, "reflectance_below_the_gap": 0.351, "electronic_polarisability_Å3_per_formula_unit": 16.4, "static_permittivity_tensor": [[43.8, 0, 0], [0, 40.2, 0], [0, 0, 30.0]], "electronic_permittivity_tensor": [[15.5, 0, 0], [0, 16.5, 0], [0, 0, 13.9]], "born_charges_e": [{"site": "Tl", "mean": 2.48, "tensor": [[2.69, 0, 0.03], [0, 2.6, 0], [-0.12, 0, 2.15]]}, {"site": "Ag", "mean": 1.18, "tensor": [[1.03, 0, 0.47], [0, 1.48, 0], [0.3, 0, 1.03]]}, {"site": "Te", "mean": -3.66, "tensor": [[-3.72, 0, -0.07], [0, -4.08, 0], [-0.19, 0, -3.18]]}], "infrared_active_frequencies_cm-1": [31, 31, 44, 45, 46, 59, 67, 78, 87, 110, 123, 127], "permittivity_that_each_adds": [1.25, 0.89, 2.06, 3.24, 5.92, 5.4, 0.01, 0.4, 0.53, 1.99, 0.81, 0.17], "other_optical_frequencies_cm-1": [22, 26, 29, 31, 38, 39, 40, 43, 43, 45, 45, 49, 53, 74, 89, 94, 121, 127, 129, 132, 137], "highest_polar_longitudinal_frequency_cm-1": 135}, "ground_state": {"method": "r²SCAN+rVV10", "program": "dft", "energy_above_hull_meV_per_atom": 0, "magnetic_order": "none"}, "notes_on_the_results": {"notes": ["The least direct gap is only 0.95 eV in r²SCAN+rVV10, whose gaps are usually too narrow, so the electronic permittivity and the figures that grow with it may be too large. In our tests r²SCAN's ε∞ was 7% above measurement in GaAs, but 29% in Cu₂O, whose band edge has d states.", "Of the 22.7 that the ions add to the mean permittivity, 5.92 comes from the vibration at 46 cm⁻¹ (kinetic energy 54% Tl, 26% Te and 21% Ag), 5.40 from that at 59 cm⁻¹ (52% Te, 30% Ag and 18% Tl) and 3.24 from that at 45 cm⁻¹ (51% Tl, 27% Te and 22% Ag). The lowest vibration that adds 0.1 or more is at 31 cm⁻¹ (87% Tl), and adds 1.25. The polar vibrations' mean frequency, weighted by what each adds and taken over inverse squares, is 49 cm⁻¹.", "The lowest optical vibration's kinetic energy is 58% Ag, 32% Tl and 10% Te, and the highest one's 58% Te and 42% Ag.", "The structure's symmetry forbids piezoelectricity."], "on_the_method": {"known_error": "In our tests against measurements, in r²SCAN, electronic permittivities over 5, in transition metals' compounds, were typically 16% too high (12 crystals), and static ones from 20 to 40 were 16% off (20, mostly measured at room temperature)."}}, "run_times": {"this_property": ["r²SCAN+rVV10 finite-difference Γ-point phonons with their ground state (12 atoms, 72 k-points): 61 s on 16 vCPUs (AMD EPYC).", "r²SCAN DFPT permittivity and Born charges with their ground state (12 atoms, 72 k-points, 270-point k-mesh for the density and further k-points of its own for the field's response): 2.7 min on 16 vCPUs (AMD EPYC).", "Together these used 59 vCPU-minutes."]}}